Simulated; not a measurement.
{"formula": "La6Ag3N2", "space_group": "I4/mmm", "property": "orbital make-up of the electronic states", "method": {"name": "r²SCAN, with Löwdin's projections of the states", "program": "our DFT code", "known_error": "In our tests on 61 crystals, our DFT code and VASP agreed within 0.05 eV on a centre and 1 point on a share nine times in ten, but another choice of orbitals often changes a share by 10 to 60% of itself, and typically moves a centre by 0.1 eV, or by 0.3 for an early metal's d and 0.7 for a metal's p."}, "notes": ["Our DFT code projects the states on free atoms' orbitals, made orthogonal by Löwdin's method, and our own script averages over energy, so counts and shares are approximate.", "A shell's centre is the mean energy of the middle 80% of its filled states, over all its element's atoms, and its marks are the means around their 10% and 90% points. Its count includes its share of the bonds, so a formally empty shell has one too.", "What a shell has below the lowest energy that is counted, as in the 2s bands of N, O and F, is left out, so its count can be short.", "Energies are from the Fermi level, and states are counted down to −12 eV. A shell may have gaps between its marks, so its centre is a mean and needn't be a level. Weight in a distant band can pull a mark far out, and the centre too.", "Densities of states are of both spins, and are converged to about 5%, except beside narrow peaks and in dips. Those at the Fermi level are averaged over about 0.1 eV, so beside a steep edge they take in its tail.", "The rest of the states lies in shells that aren't named, such as most elements' outer s, or in no orbital, as between the atoms. Most metals' empty p shells aren't projected on, so their neighbours' counts and shares take in part of that weight.", "The d shell of La is wide enough to take in part of the neighbours' states, so its weight in the filled states and at the Fermi level can be too high.", "The f shell of La is empty in the free atom, so its count is mixed in from other states, and its weight in the filled states and at the Fermi level depends much on the projection."], "structure": {"cell": {"a": 4.914, "c": 25.319}, "sites": [["La", "4e", 0, 0, 0.2985], ["La", "8g", 0, 0.5, 0.0863], ["Ag", "2a", 0, 0, 0], ["Ag", "4e", 0, 0, 0.1736], ["N", "4e", 0, 0, 0.3883]], "relaxed_in": "r²SCAN", "starting_structure": "a calculated one from the Alexandria database"}, "values": {"filled_shells": {"La 5d": {"electrons_per_atom": 1.9, "centre_eV": -1.85, "lower_mark_eV": -4.3, "upper_mark_eV": -0.2}, "La 4f": {"electrons_per_atom": 0.2, "centre_eV": -2.21, "lower_mark_eV": -4.3, "upper_mark_eV": -0.2}, "Ag 4d": {"electrons_per_atom": 9.7, "centre_eV": -5.11, "lower_mark_eV": -5.3, "upper_mark_eV": -5.0}, "N 2p": {"electrons_per_atom": 3.8, "centre_eV": -3.16, "lower_mark_eV": -3.9, "upper_mark_eV": -2.4}}, "states_at_the_fermi_level_per_eV_per_atom": 0.98, "mean_states_per_eV_per_atom_in_ranges_from_the_fermi_level": {"−1.5 to 0 eV": 0.53, "−0.3 to 0 eV": 0.87, "0 to 0.3 eV": 1.02, "0 to 1.5 eV": 0.97}, "shares_at_the_fermi_level_percent": {"La 5d": 75, "La 4f": 6, "Ag 4d": 2, "N 2p": 2, "the rest": 16}, "states_at_the_fermi_level_per_eV_per_atom_of_its_element": {"La 5d": 1.34, "La 4f": 0.1, "Ag 4d": 0.068, "N 2p": 0.089}}, "ground_state": {"method": "r²SCAN", "program": "our DFT code", "energy_above_hull_meV_per_atom": 81, "magnetic_order": "none"}, "notes_on_the_results": {"notes": ["Within 1.5 eV of the Fermi level the density of states, per eV and atom and averaged over about 0.1 eV, is highest (1.18) at +1.20 eV. Within 1.5 eV of the Fermi level it is lowest (0.10) at the lower end of that range."]}, "run_times": {"this_property": ["Our DFT code, r²SCAN single point with density of states (11 atoms, 8×8×8 k-mesh, 14×14×14 k-mesh for the density of states): 50 s on 16 vCPUs (AMD EPYC)."]}}